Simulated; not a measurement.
{"formula": "CuGaS2", "space_group": "I-42d", "property": "the electronic and static permittivities, Born charges and optical vibrations at Γ", "method": {"name": "the dielectric response, starting from the crystal as relaxed in B3LYP", "program": "our DFT code", "run_in": "B3LYP", "by_quantity": ["birefringence: B3LYP, of the electrons alone, at long wavelengths; in size", "refractive index: B3LYP, of the electrons alone, at long wavelengths"], "in_general": "Perturbation theory gives the electronic permittivity and, except in most magnets, the Born charges. Where it can't take the ground state's functional, another stands in. Harmonic vibrations give the ions' part. Against measurements, r²SCAN's electronic permittivity was typically 5% off (HSE06's 2%), at worst 31% high or 66% low, and the top frequency 3%. Across 120 crystals, r²SCAN's static permittivity was typically 4% off below 20, and 21% above. Our DFT code gives the electrons' response and force constants. A repeat uses VASP. Our own scripts take slopes where runs give only forces or Berry phases, impose symmetry and sum rules, find the modes, and apply Gonze and Lee's formulas.", "caveats": ["Our DFT code calculated the response to a field and the vibrations at Γ by perturbation theory in B3LYP, for the relaxed crystal. The force constants come from a coarser k-mesh than usual, and are corrected by the change that r²SCAN shows between the two. The field's k-mesh was a little too coarse. So the response is corrected by two thirds of the change that r²SCAN shows from that mesh to a converged one, since HSE06's electronic permittivity changed by about that share in our tests."]}, "structure": {"cell": {"a": 5.449, "c": 10.691}, "sites": [["Cu", "4a", 0, 0, 0], ["Ga", "4b", 0, 0, 0.5], ["S", "8d", 0.2574, 0.25, 0.125]], "relaxed_in": "B3LYP", "starting_structure": "a measured one from the Crystallography Open Database"}, "values": {"electronic_permittivity": 6.46, "static_permittivity": 9.3, "refractive_index": 2.542, "birefringence": 0.0, "lowest_optical_vibration_at_Γ_in_cm⁻¹": 80, "highest_vibration_at_Γ_without_the_longitudinal_shift_in_cm⁻¹": 344, "highest_vibration_at_Γ_with_the_longitudinal_shift_in_cm⁻¹": 378}, "notes_on_the_results": {"notes": ["Our DFT code calculated the response to a field and the vibrations at Γ by perturbation theory in B3LYP, for the relaxed crystal. The force constants come from a coarser k-mesh than usual, and are corrected by the change that r²SCAN shows between the two. The field's k-mesh was a little too coarse. So the response is corrected by two thirds of the change that r²SCAN shows from that mesh to a converged one, since HSE06's electronic permittivity changed by about that share in our tests. Uncorrected, its mean is 6.24.", "Electronic permittivity ε∞, with the ions held: 6.46 in the plane of a and b and 6.46 along c, with a mean of 6.46. Well below the gap and above the vibrations, the mean gives a refractive index of 2.542, and the birefringence is 0.000.", "Born charges in e, as means over directions: Cu +0.91, Ga +2.78, S −1.85 (principal values −2.61, −1.63 and −1.30).", "Static permittivity, with the ions free and the cell held: 9.14 in the plane of a and b and 9.76 along c, with a mean of 9.34. Of the 2.88 that the ions add to the mean, 0.93 comes from the vibration at 309 cm⁻¹ (kinetic energy 63% S and 37% Ga), 0.73 from that at 230 cm⁻¹ (75% S, 14% Ga and 11% Cu) and 0.50 from that at 238 cm⁻¹ (84% S and 11% Cu). The lowest vibration that adds 0.1 or more is at 158 cm⁻¹ (57% Ga, 27% Cu and 16% S), and adds 0.12. The polar vibrations' mean frequency, weighted by what each adds and taken over inverse squares, is 260 cm⁻¹. That leaves out those under 158 cm⁻¹, which together add only 0.07.", "Optical vibrations at Γ, without the longitudinal shift, in cm⁻¹: 80* (×2), 94*, 95, 116* (×2), 158* (×2), 197, 230*, 238* (×2), 269, 291, 309* (×2), 335, 338* (×2), 340, 344*. Those marked * are infrared-active. The lowest one's kinetic energy is 82% Cu and 11% S, and the highest one's 84% S and 16% Ga. With the field that a long polar wave brings, the highest frequency in any direction is 378 cm⁻¹, and that vibration's kinetic energy is 76% S and 23% Ga."]}, "run_times": {"this_calculation": ["Our DFT code, B3LYP DFPT Γ-point phonons with their ground state (8 atoms, 32 k-points): 5.3 min on 16 vCPUs (Intel Xeon).", "Our DFT code, r²SCAN DFPT Γ-point phonons with their ground state (8 atoms, 32 k-points): 4.8 min on 4 vCPUs (Intel Xeon).", "Our DFT code, r²SCAN DFPT Γ-point phonons with their ground state (8 atoms, 147 k-points): 1.9 min on 16 vCPUs (AMD EPYC).", "Our DFT code, B3LYP single point (8 atoms, 75 k-points): 31 s on 16 vCPUs (Intel Xeon).", "Our DFT code, B3LYP DFPT permittivity and Born charges with their ground state (8 atoms, 75 k-points): 11 min on 16 vCPUs (Intel Xeon).", "Our DFT code, r²SCAN DFPT permittivity and Born charges with their ground state (8 atoms, 75 k-points): 1.9 min on 4 vCPUs (Intel Xeon).", "Our DFT code, r²SCAN DFPT permittivity and Born charges with their ground state (8 atoms, 147 k-points, 960-point non-uniform k-mesh for the field's response in a reduced basis): 5.7 min on 16 vCPUs (Intel Xeon).", "Together these used 7.0 vCPU-hours."]}}